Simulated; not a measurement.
{"formula": "Ba3ZnIrO6", "space_group": "C2/c", "property": "refractive index and optical absorption", "method": {"name": "r²SCAN by independent particles, moved to HSE06's gap, without excitons, local fields, phonons or spin–orbit coupling", "program": "The DFT code (and the DFT code for the ground state's spin–orbit coupling)", "known_error": "We have no test on magnets, and in our tests on 54 other crystals with direct gaps over 1.2 eV, it missed the refractive index measured below the gap by 3% on average."}, "notes": ["Spin–orbit coupling, which is left out, may change the gap and this spectrum.", "The onsets share the error of HSE06's gap. In our one test on a magnet of a 4d or 5d metal HSE06's gap was about 2 eV wider than the measured one, and in 44 magnetic insulators of 3d metals it missed by 0.7 eV on average.", "Coordinates of k are in the reciprocal axes of the conventional cell.", "The remaining notes are on the crystal's structure and ground state.", "The ground state's two gaps alone don't show whether spin–orbit coupling has inverted the bands.", "The magnetic orders were compared without spin–orbit coupling, which is strong on Ir, and can change which is lowest.", "r²SCAN can choose the wrong magnetic order, or give one to a crystal that really has none."], "caution": "Some of these results are doubtful; see the notes after them.", "values": {"refractive_index_at_long_wavelengths": 2.26, "electronic_permittivity": 5.12, "refractive_index_at_589_nm": 2.11, "refractive_index_at_589_nm_by_polarisation": {"at 40° from a": 2.32, "along b": 1.94, "at 37° from c": 2.07}, "birefringence_at_long_wavelengths": 0.326, "birefringence_at_589_nm": 0.38, "abbe_number": null, "onset_of_direct_absorption_at_1_per_μm_eV": 1.51, "onset_above_band_gap_eV": 0.16, "onset_of_direct_absorption_at_10_per_μm_eV": 2.0, "direct_absorption_at_589_nm_per_μm": 18, "efficiency_of_an_ideal_solar_cell_0.5_μm_thick_by_direct_absorption_percent": 22.6}, "structure": {"cell": {"a": 9.39, "b": 10.051, "c": 7.258, "beta": 93.29}, "sites": [["Ba", "4e", 0, 0.1159, 0.25], ["Ba", "8f", 0.1812, 0.4338, 0.3951], ["Zn", "4e", 0, 0.7593, 0.25], ["Ir", "4c", 0.25, 0.25, 0], ["O", "8f", 0.0725, 0.3458, 0.0619], ["O", "8f", 0.1213, 0.0985, 0.9094], ["O", "8f", 0.2012, 0.3141, 0.7306]], "relaxed_in": "r²SCAN", "starting_structure": "a guess, made by putting other elements into another crystal's structure, and relaxing or resizing it with learned potentials"}, "ground_state": {"method": "r²SCAN", "program": "The DFT code, and the DFT code for spin–orbit coupling, in r²SCAN's locally collinear form", "energy_above_hull_meV_per_atom": 0, "magnetic_order": "ferromagnetic", "kind_of_order_is_decided_in_this_method": false}, "notes_on_the_results": {"notes": ["Every transition is moved up by 1.21 eV, which makes the least direct gap 1.51 eV, as in HSE06. The band gap in HSE06 is 1.35 eV, and without phonons nothing is absorbed between the two.", "The transition across r²SCAN's least direct gap, at the zone-boundary point k = (0, 1, 0), is forbidden or nearly so: its Kane energy 2|p|²/m is under 0.01 eV. No transition at that point up to 3.0 eV higher has a mean Kane energy of 1 eV.", "The polarisations' onsets lie close together: their spread, from where one reaches 1 per μm to where all do, is 0.01 eV.", "Up to 9 eV, the mean ε₂, smoothed, has 6 peaks, of which the lowest in energy and the most prominent are 2.1 at 1.6 eV, 2.9 at 2.1 eV, 1.8 at 3.6 eV and 7.3 at 7.9 eV.", "Light of 589 nm lies above the direct gap, so the index there is the real part of a complex one, which we haven't tested and which can change fast with the wavelength. The mean index doesn't rise from 656 nm to 486, where it is 2.31 and 1.95, so it has no Abbe number.", "The mean indices, the absorption, its onsets and the efficiency are from n and k averaged over the three principal polarisations, whose permittivities are the eigenvalues of the complex tensor. The electronic permittivity is the mean of those eigenvalues in the static limit, and so needn't be the mean index squared. At 589 nm the three polarisations have indices of 1.94, 2.06 and 2.32, and coefficients 4πk/λ of 6.0, 1.4 and 46 per μm. Where the polarisations differ much, a real film or powder can be far from their mean, depending on its grains' size and orientation.", "Sunlight (AM1.5G) offers 34.5 mA/cm² above the band gap of 1.35 eV, of which a film 500 nm thick on a mirror, with no reflection at its front, absorbs 23.4 by direct transitions. With only the radiative loss of a perfect absorber with that gap, a film's efficiency would be 22.6%. That is as uncertain as the absorption near the edge.", "The shift exceeds the gap that it corrects, so the strength of the absorption near the edge is uncertain. Where that absorption is strong, the index is uncertain too, even at long wavelengths. In a magnet one shift for all transitions is crude, and those within an ion's own shell, which colour many such crystals, are missing. If p, d or f levels of Ir form a band edge, spin–orbit coupling mixes them, which can brighten a weak or forbidden transition, though not one that parity forbids.", "HSE06 can hold up moments and open a false gap in a compound of a 4d or 5d metal that is really a metal, as many ruthenates and molybdates are.", "The remaining notes are on the crystal's structure and ground state.", "The crystal's relaxation began in space group R-3c with 22 atoms in the primitive cell, and didn't keep that symmetry.", "The magnetic order is undecided, since the lowest states are too close to rank with confidence.", "Without a U, the gap in r²SCAN of a compound with moments on an open d shell can be several times too narrow.", "Spin–orbit coupling takes the ground state's largest spin moment from 0.47 to 0.20 μB.", "The two runs' gaps are 0.30 eV with the coupling and 0.14 eV without it. The gap with the coupling is given as it stands, so its difference from the ground state's own gap includes the change of PAW data. The spins' common axis was held where it started, and another may be lower in energy.", "With spin–orbit coupling, Ir's spin density can point many ways within each atom, and r²SCAN has no unique form for that. The run with it takes the locally collinear form, which follows the spin's direction at each point. The gap and Ir's spin can depend strongly on that choice, and on the code. The projected form, which is the DFT code's default and takes only the spin along one axis, tends to give narrower gaps, and the multicollinear form wider ones. None is known to be the most accurate."]}, "run_times": {"this_property": ["HSE06 single point with band energies (22 atoms, 3×3×3 k-mesh, bands at 7 k-points, spin-polarised): 1.7 min on 16 vCPUs (AMD EPYC).", "r²SCAN single point with independent-particle optics, 2 runs (22 atoms, 128 k-points, spin-polarised): 82 s (1 k-point for the optics, 66 empty bands) and 30 min (111 empty bands) on 16 vCPUs (AMD EPYC).", "Together these used 8.7 vCPU-hours."]}}